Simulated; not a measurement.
{"formula": "ZnS", "space_group": "F-43m", "property": "a dopant's or impurity's charge states, levels and formation energy", "of": {"defect": "B on Zn's site"}, "series": ["Guests on Zn's site in ZnS (F-43m)", "B on Zn's site in different crystals"], "results": {"r²SCAN": {"method": {"name": "r²SCAN supercell at one k-point, searched from several starting structures in PBEsol, corrected for its size, and set against HSE06's band edges, with the energies of the states that are stable or nearly so from a larger supercell of 128 atoms", "program": "VASP 6.6.1 for the supercells and the alignment of the band edges, and our DFT code for the host's permittivities, gap in HSE06 and competing phases, with our own scripts for the search, the relaxations and the size correction", "known_error": "As it's run here, 16 levels of single donors were 0.12 eV from measured ones on average, or 39% of their mean depth. It gave no value for 4 more, which may be the harder ones. The tests of the method as it's run here weren't blind: the calculation, and our rules for which values count, were refined after results on those cases had been seen, though nothing was fitted to them. With earlier builds and no larger supercell, a blind test missed our pass mark on 20 donors, whose depths were 0.15 eV from measured ones on average (75% of the mean depth). Formation energies were checked only for 8 interstitial 3d metals in Si, and were 0.43 eV (16%) from measured ones on average, and mostly too low.", "formation_energies": "They are VASP's, all shifted by under 0.01 eV, which is our DFT code's difference from it on single points at a charge of +1, each with its own elements. That is because VASP's PAW files here are lighter."}, "values": {"host_band_gap_in_HSE06_eV": 3.38, "stable_charges": null, "transition_levels": [{"charges": "+1/0", "above_valence_band_eV": null, "below_conduction_band_eV": null}, {"charges": "0/-1", "above_valence_band_eV": null, "below_conduction_band_eV": null}], "formation_energy_with_fermi_level_at_valence_band_top_eV": {"+1": -0.35, "0": null, "-1": 5.83, "-2": 10.14}, "formation_energy_with_fermi_level_in_mid_gap_eV": 1.33, "growth_for_these_energies": {"favours_the_defect": "most", "chemical_potentials_from_elements_at_0_K_eV": {"B": -0.24, "Zn": -1.25}, "in_equilibrium_with": ["solid BS from our own calculations"]}, "unpaired_electrons": {"+1": 0, "0": 1, "-1": 0}}, "bader_charges": {"method": "Bader's partition of r²SCAN's density in our DFT code, on VASP's structures and spins, in units of e. They are usually much smaller than formal charges.", "by_the_cell's_charge": {"+1": {"guest": 1.42, "atom_that_it_replaces": 0.97, "nearest_neighbours": [{"element": "S", "count": 4, "mean_charge": -0.97, "in_the_perfect_crystal": -0.97}]}, "−1": {"guest": 0.81, "atom_that_it_replaces": 0.97, "nearest_neighbours": [{"element": "Zn", "count": 1, "mean_charge": 0.76, "in_the_perfect_crystal": 0.97}, {"element": "S", "count": 3, "mean_charge": -1.0, "in_the_perfect_crystal": -0.97}]}}}, "second_code": {"method": "Our DFT code repeated the stable states in r²SCAN as single points on VASP's structures and spins, with its own PAW files and its own energies of the elements. It then searched each for a lower electronic state, with the spin free and the atoms held. The structures, the band edges, any change in a larger supercell and any hydrogen-like estimate are taken from the first calculation, so those aren't checked. For a localised carrier only the closed shell at its structure was repeated, since its energy is taken from that.", "formation_energy_from_the_elements_in_mid_gap": {"VASP_eV": 2.34, "dft_eV": 2.35, "difference_as_percent": 0.2}, "search_by_charge": {"+1": "It found no state more than 0.05 eV lower.", "−1": "It found no state more than 0.05 eV lower."}}}, "HSE06": {"method": {"name": "HSE06 supercell at one k-point, with the atoms relaxed from where r²SCAN left them after a search in PBEsol, and corrected for its size, with r²SCAN's changes of energy in a larger supercell of 128 atoms", "program": "Our DFT code, after the semilocal runs in VASP 6.6.1, with our own scripts for the search, the relaxations and the size correction", "known_error": "As it's run here, 19 levels of single donors were 0.10 eV from measured ones on average, or 32% of their mean depth. It gave no value for 1 more, which may be the harder ones. The tests of the method as it's run here weren't blind: the calculation, and our rules for which values count, were refined after results on those cases had been seen, though nothing was fitted to them. With an earlier build of VASP, no larger supercell and the atoms held, a blind test missed our pass mark on 20 donors, whose depths were 0.13 eV from measured ones on average (59% of the mean depth)."}, "values": {"host_band_gap_eV": 3.38, "stable_charges": [1, 0, -1], "transition_levels": [{"charges": "+1/0", "above_valence_band_eV": 3.18, "below_conduction_band_eV": 0.2}, {"charges": "0/-1", "above_valence_band_eV": 3.26, "below_conduction_band_eV": 0.12}], "capture_of_a_carrier": {"charge_before": 0, "captures": "hole", "zero_phonon_line_eV": 3.18, "relaxation_energy_eV": 1.05, "mean_phonon_energy_meV": 25, "huang_rhys_factor": 42.2, "classical_barrier_to_nonradiative_capture_eV": 1.08, "emission_peak_if_radiative_eV": 2.13, "emission_width_at_300_K_eV": 0.57}}}, "DD-RSH-CAM": {"method": {"name": "DD-RSH-CAM supercell at one k-point, with the atoms relaxed from where r²SCAN left them after a search in PBEsol, and corrected for its size, with r²SCAN's changes of energy in a larger supercell of 128 atoms", "program": "Our DFT code, after the semilocal runs in VASP 6.6.1, with our own scripts for the search, the relaxations and the size correction", "known_error": "As it's run here, 20 levels of single donors were 0.15 eV from measured ones on average, or 50% of their mean depth, and mostly too deep. The tests of the method as it's run here weren't blind: the calculation, and our rules for which values count, were refined after results on those cases had been seen, though nothing was fitted to them. With an earlier build of VASP, no larger supercell and the atoms held, a blind test missed our pass mark on 17 donors, whose depths were 0.19 eV from measured ones on average (79% of the mean depth)."}, "values": {"host_band_gap_eV": 4.09, "stable_charges": [1, 0, -1], "transition_levels": [{"charges": "+1/0", "above_valence_band_eV": 3.71, "below_conduction_band_eV": 0.39}, {"charges": "0/-1", "above_valence_band_eV": 3.79, "below_conduction_band_eV": 0.31}], "capture_of_a_carrier": {"charge_before": 0, "captures": "hole", "zero_phonon_line_eV": 3.71, "relaxation_energy_eV": 1.16, "mean_phonon_energy_meV": 27, "huang_rhys_factor": 43.0, "classical_barrier_to_nonradiative_capture_eV": 1.41, "emission_peak_if_radiative_eV": 2.55, "emission_width_at_300_K_eV": 0.6}}}}, "formation_energy_from_the_elements_in_mid_gap": {"about": "The guest comes from its element at 0 K, and any atom that it replaces returns to its own, so no compound limits their chemical potentials. The Fermi level is in the middle of HSE06's gap, and each method has its own lowest charge there. The elements have r²SCAN's structures and magnetic orders in each method, but for weak moments and moves worth under 0.05 eV, and any change that r²SCAN found in a larger supercell is added in each. Unless it's noted otherwise, the r²SCAN and rev-vdW-DF2 values are VASP's, shifted by our DFT code's difference from it on single points in r²SCAN. The HSE06 value comes from the same code and supercells as its levels, with no dispersion forces. The rev-vdW-DF2 value comes from single points in VASP on r²SCAN's structures and spins, at each charge within 0.5 eV of the lowest in r²SCAN. HSE06's and rev-vdW-DF2's formation energies haven't been checked against measurements.", "r²SCAN": {"program": "VASP, shifted towards our DFT code", "charge": 1, "energy_eV": 2.35}, "HSE06": {"program": "our DFT code", "charge": 1, "by_charge_with_fermi_level_at_valence_band_top_eV": {"+1": 0.51, "0": 3.69, "−1": 6.95}}, "rev-vdW-DF2": {"program": "VASP, shifted towards our DFT code", "charge": 1, "energy_eV": 1.95}}, "explaining_quantities": {"about": "These are for the first supercell, and the charges that came out stable, except those whose energy is only an estimate. Each functional relaxes from the last one's structure, and stops once it's predicted to gain under 8 meV more (16 in r²SCAN, after its first step), so distances may be a few hundredths of an Å off its own minimum, or still the last one's. One k-point can split bonds that should be equal, by as much as 6% for a soft centre in a narrow gap, and so a splitting of that size doesn't show a real distortion. A guest's move off its site may be false too. Orbitals are Kohn–Sham ones at the supercell's one k-point, which misses the band edges, and count from that functional's own valence-band top with no correction for the cell's charge, so they aren't transition levels. The nearest atoms needn't all be bonded.", "host_band_edges_on_r²SCAN's_structure_with_the_mean_potentials_aligned": {"r²SCAN": {"valence_band_top_eV": 0.0, "conduction_band_bottom_eV": 2.71}, "HSE06": {"valence_band_top_eV": -0.45, "conduction_band_bottom_eV": 2.92}}, "host_static_permittivity_in_r²SCAN_principal_values": [8.5, 8.5, 8.5], "r²SCAN": {"moments_and_shares": "within VASP's atomic spheres", "nearest_atoms_of_the_replaced_atom_Å": {"S": [2.33, 2.33, 2.34, 2.34]}, "by_charge": {"+1": {"is_settled": false, "no_atom_moved_in_this_functional": true, "nearest_atoms_Å": {"S": [2.0, 2.01, 2.01, 2.01]}, "guest_off_its_site_Å": 0.02, "largest_move_of_a_host_atom_Å": 0.34, "the_cell's_moment_μB": 0, "highest_filled_orbital": {"eV": -0.16, "percent_on_the_guest": 0}, "lowest_empty_orbital": {"eV": 3.11, "percent_on_the_guest": 17}}, "0": {"is_settled": false, "nearest_atoms_Å": {"S": [1.99, 1.99, 2.04, 2.23]}, "guest_off_its_site_Å": 0.1, "largest_move_of_a_host_atom_Å": 0.33, "percent_of_the_trapped_carrier_on_the_guest": 32}, "-1": {"is_settled": false, "nearest_atoms_Å": {"S": [1.9, 2.07, 2.07], "Zn": [2.07]}, "guest_off_its_site_Å": 1.16, "largest_move_of_a_host_atom_Å": 0.88, "the_cell's_moment_μB": 0, "highest_filled_orbital": {"eV": 1.22, "percent_on_the_guest": 22}, "lowest_empty_orbital": {"eV": 3.45, "percent_on_the_guest": 10}}}}, "HSE06": {"moments_and_shares": "Hirshfeld's and Voronoi's, in our DFT code", "nearest_atoms_of_the_replaced_atom_Å": {"S": [2.33, 2.33, 2.34, 2.34]}, "by_charge": {"+1": {"nearest_atoms_Å": {"S": [1.99, 2.0, 2.0, 2.0]}, "guest_off_its_site_Å": 0.01, "largest_move_of_a_host_atom_Å": 0.34, "the_cell's_moment_μB": 0, "highest_filled_orbital": {"eV": -0.18, "percent_on_the_guest": 0}, "lowest_empty_orbital": {"eV": 3.86, "percent_on_the_guest": 10}}, "0": {"nearest_atoms_Å": {"S": [1.89, 1.9, 1.9, 3.07]}, "guest_off_its_site_Å": 0.74, "largest_move_of_a_host_atom_Å": 0.31, "the_cell's_moment_μB": 1, "moment_on_the_guest_μB": 0.44, "highest_filled_orbital": {"eV": 2.41, "percent_on_the_guest": 45}, "lowest_empty_orbital": {"eV": 4.08, "percent_on_the_guest": 8}}, "-1": {"nearest_atoms_Å": {"S": [1.9, 2.06, 2.06], "Zn": [2.08]}, "guest_off_its_site_Å": 1.14, "largest_move_of_a_host_atom_Å": 0.87, "the_cell's_moment_μB": 0, "highest_filled_orbital": {"eV": 1.35, "percent_on_the_guest": 24}, "lowest_empty_orbital": {"eV": 4.17, "percent_on_the_guest": 8}}}}, "DD-RSH-CAM": {"moments_and_shares": "Hirshfeld's and Voronoi's, in our DFT code", "nearest_atoms_of_the_replaced_atom_Å": {"S": [2.33, 2.33, 2.34, 2.34]}, "by_charge": {"+1": {"nearest_atoms_Å": {"S": [1.98, 1.99, 1.99, 1.99]}, "guest_off_its_site_Å": 0.01, "largest_move_of_a_host_atom_Å": 0.35, "the_cell's_moment_μB": 0, "highest_filled_orbital": {"eV": -0.18, "percent_on_the_guest": 0}, "lowest_empty_orbital": {"eV": 4.52, "percent_on_the_guest": 11}}, "0": {"nearest_atoms_Å": {"S": [1.88, 1.89, 1.9, 3.03]}, "guest_off_its_site_Å": 0.75, "largest_move_of_a_host_atom_Å": 0.32, "the_cell's_moment_μB": 1, "moment_on_the_guest_μB": 0.43, "highest_filled_orbital": {"eV": 2.61, "percent_on_the_guest": 45}, "lowest_empty_orbital": {"eV": 4.78, "percent_on_the_guest": 8}}, "-1": {"nearest_atoms_Å": {"S": [1.89, 2.04, 2.04], "Zn": [2.11]}, "guest_off_its_site_Å": 1.14, "largest_move_of_a_host_atom_Å": 0.87, "the_cell's_moment_μB": 0, "highest_filled_orbital": {"eV": 1.63, "percent_on_the_guest": 27}, "lowest_empty_orbital": {"eV": 4.88, "percent_on_the_guest": 8}}}}}, "structure": {"host": {"relaxed_in": "r²SCAN", "relaxed_by": "our DFT code", "cell": {"a": 5.39}, "sites": [["Zn", "4a", 0, 0, 0], ["S", "4c", 0.25, 0.25, 0.25]], "starting_structure": "a measured one from the Crystallography Open Database"}, "defect_in_r²SCAN": {"supercell_vectors_Å": [[-8.085, 0.0, 8.085], [0.0, 8.085, 8.085], [-8.085, 8.085, 0.0]], "the_16_nearest_atoms_from_the_guest_by_charge_Å": {"+1, not settled": [["S", 1.15, 1.17, 1.15], ["S", 1.16, -1.15, -1.16], ["S", -1.17, -1.15, 1.16], ["S", -1.15, 1.17, -1.16], ["Zn", 0.03, -2.65, 2.66], ["Zn", 2.67, -2.65, 0.03], ["Zn", -2.66, -0.01, -2.66], ["Zn", -2.67, -2.65, -0.04], ["Zn", -0.04, -2.65, -2.67], ["Zn", 2.67, -0.01, 2.67], ["Zn", -2.67, 0.06, 2.67], ["Zn", 2.67, 0.06, -2.68], ["Zn", -2.67, 2.68, 0.03], ["Zn", 2.67, 2.69, -0.04], ["Zn", -0.04, 2.69, 2.67], ["Zn", 0.04, 2.72, -2.7]], "0, not settled": [["S", 1.11, 1.14, 1.18], ["S", -1.19, 1.13, -1.12], ["S", 1.15, -1.21, -1.16], ["S", -1.31, -1.26, 1.29], ["Zn", 2.61, -0.06, -2.63], ["Zn", 2.61, 2.65, 0.03], ["Zn", -0.03, 2.64, -2.62], ["Zn", 2.58, -0.07, 2.7], ["Zn", 2.59, -2.7, 0.04], ["Zn", -0.06, -2.7, -2.61], ["Zn", -2.72, -0.07, -2.59], ["Zn", -0.09, 2.62, 2.7], ["Zn", -2.72, 2.61, 0.09], ["Zn", -0.13, -2.7, 2.71], ["Zn", -2.74, -2.7, 0.12], ["Zn", -2.74, -0.11, 2.73]], "-1, not settled": [["S", -1.9, 0.0, 0.02], ["S", 0.83, 0.53, 1.82], ["S", 0.83, -1.82, -0.53], ["Zn", 0.21, 1.46, -1.45], ["Zn", 2.38, -0.79, -1.97], ["Zn", 2.37, 1.97, 0.79], ["S", 1.08, 3.39, -0.53], ["S", 1.1, 0.55, -3.39], ["S", -1.68, -2.28, 2.29], ["Zn", -3.06, -0.78, -1.86], ["Zn", -3.06, 1.88, 0.79], ["S", 3.7, 0.62, -0.62], ["Zn", -0.4, -3.37, -1.89], ["Zn", -0.41, 1.9, 3.38], ["Zn", 2.19, -3.35, 0.77], ["Zn", 2.19, -0.76, 3.37]]}}}, "notes": {"on all the methods": ["Charges from +1 to −3 were calculated, in a supercell of 54 atoms whose images lie 11.4 Å apart. There, at one mean-value k-point, away from Γ, VASP relaxed 58 defect structures with PBEsol, and then, with r²SCAN, the best at each charge that the defect held. A relaxation stops, often at its first step in the second functional, once it is predicted to gain under 4 meV more in the first or 8 meV in the second (16 after its first step), and that gain is counted. One that runs out of steps may have up to 50 meV left. The size correction (after Kumagai and Oba) uses a static permittivity of 8.5. Of the structures in PBEsol, 28 began from random distortions, at charges of +1, 0 and −1. Where PBEsol left other forms near the best there, the lowest few were relaxed in r²SCAN too. Last, seven in PBEsol began from the best structure of a nearby charge. That stage found no clearly lower state that is counted.", "Only the nearest neighbours are listed, so longer bonds may be left out.", "Every value leaves out spin–orbit coupling, which in r²SCAN narrows the host's gap by 0.02 eV (1%).", "The host was relaxed with its symmetry kept. On a coarser k-mesh that both codes took, VASP's gap with the supercell's PAW files differs from our DFT code's in HSE06 by −0.023 eV (−0.7%), and in DD-RSH-CAM by −0.018 eV (−0.4%).", "DD-RSH-CAM's share of exact exchange comes from the electronic permittivity in r²SCAN, and wasn't made self-consistent. Fitted to the screening in the random-phase approximation on r²SCAN's bands, its inverse range is 1.30 Å⁻¹.", "The search can still miss a lower structure. In 91 settled defects of a random sample, twelve further random starting structures at each charge that they held lowered the least energy at some Fermi level by over 0.1 eV in 11, in r²SCAN's first supercell. The median of those falls was 0.4 eV (17% of the gap), and the largest 1.9 eV. Counting unstable charges too, 27 of 424 states fell by over 0.1 eV. This record's values include no such further random structures.", "To scale any error here, 0.1 eV is 3% of this crystal's gap in HSE06. The tests and other runs of ours that the methods' notes cite mostly used earlier builds of the programs."], "on r²SCAN": ["Aligned by the mean electrostatic potential, HSE06's valence-band top lies 0.45 eV below r²SCAN's, and its conduction-band bottom 0.21 eV above r²SCAN's, whose gap is 2.71 eV with the supercell's settings. Unless it is said below, a deep level stays put while those edges move, so its depth changes by that edge's shift.", "With r²SCAN, VASP also relaxed the states that are stable or nearly so in a larger supercell, of 128 atoms whose images lie 15.2 Å apart, and corrected them likewise. That changed their energies by −0.14 eV at +1, −0.05 eV at 0, −0.22 eV at 0 with the electron trapped and +0.08 eV at −1. The results include those changes, while the structures are the first cell's. Any other charge takes the change of the nearest one that was repeated without a trapped carrier. Counting from the valence-band top, the first cell alone gave (+1/−1) at 2.98 eV. Not all of that is settled. A still larger cell might move (0/−1) and the formation energy by up to as much again, either way.", "At a charge of +1, it has 4 S at 2.01 Å, where Zn had 4 S at 2.33 Å. At a charge of −1, it has 3 S at 1.90 to 2.07 Å and 1 Zn at 2.07 Å, where Zn had 4 S at 2.33 Å (of which 1 S is now 3.64 Å away), and lies 1.2 Å off the site, and one Zn atom has moved 0.9 Å towards the defect's site. At a charge of 0 the defect has the localised electron. 32% of its orbital is on one B, with 12% on one S and 14% in all on two Zn nearby. The B's 4 bonds to S, of 2.01 Å, change by between −0.02 and +0.22 Å.", "The following capture's numbers are only for information, and aren't settled, since the energy of one of its two charges isn't. At a charge of 0 the defect can capture a hole from the valence-band top, which frees 3.08 eV. Its luminescence isn't settled, since its relaxation energy depends too much on the supercell, so these numbers are only for information. The atoms then move, by 2.2 amu^½ Å in mass-weighted distance, and give 0.86 eV to phonons, so the emission peaks at 2.23 eV. That relaxation includes its change of +0.48 eV from the first supercell to the larger one in r²SCAN. Of the first supercell's 0.38 eV, 0.11 eV is the correction for the cell's size, mostly for the ions' polarisation beyond it. The motion and its forces are only those within the cell. By the forces that set off that motion, the phonons' mean energy is 30 meV, and so the Huang–Rhys factor is 29. That makes the band 0.38 eV wide at half its height in the cold, and 0.52 eV at 300 K. The two states' parabolas cross 1.4 eV up, which is the classical barrier to capture without light. Any error in HSE06's gap passes into these energies.", "At a charge of 0 the electron is loosely trapped. In our tests such ones came out up to 1.1 eV deeper than in HSE06, so that charge's energy and levels aren't settled.", "These numbers aren't settled, and are only for information. The charges that came out stable are +1, 0 and −1. With the Fermi level at the valence-band top, the formation energy came out at 2.73 eV at a charge of 0. A localised carrier's energy is from an orbital of the distorted cell without it, and moves with its band edge from r²SCAN to HSE06. Counted from the valence-band top, the runs put the level (+1/0) at 3.08 eV and the level (0/−1) at 3.10 eV.", "With the Fermi level at the valence-band top, the formation energy is 14.06 eV at a charge of −3. By these runs that charge is never stable, and in a larger cell the defect may not keep it.", "With the Fermi level less than 0.35 eV above the valence-band top its energy is below zero, so it would form until it had pushed the Fermi level back.", "HSE06 often makes so wide a gap too narrow, by a few tenths of an eV or, in the widest, by over 2 eV, so levels may lie further from one edge or both than is given, and one just inside the true gap may be missed. The edges' error also passes into the formation energies of charged states, and of those with a shallow or localised carrier.", "The chemical potentials rest on energies at 0 K in r²SCAN, by our DFT code, of the elements, the host and any competing phases, each relaxed within its symmetry and searched for lower magnetic states in small cells. Those phases were picked from lists of known and predicted crystals by earlier calculations and learned potentials' estimates, so one may have been missed. Unmeasured cells that seem to be only the host with a little of the guest weren't counted.", "The formation energy depends only on the difference between the two chemical potentials, and other pairs may give the same.", "The potentials depend on a compound of which our lists have no measured structure. If it isn't really so stable, the defect would usually cost less."], "on HSE06": ["Our DFT code then relaxed the perfect cell and six of the defect's structures in HSE06, on the same lattice. The perfect cell's atoms hardly moved. The valence-band top is the perfect cell's highest level, moved by HSE06's step from its k-point to the true top, and the gap of 3.4 eV is HSE06's by our DFT code.", "At each structure's end our DFT code searched for a lower electronic state, with the net spin free. The atoms were held in that search, so it can miss a state that is lower only once they have moved. For the states that count it found none more than 0.03 eV lower.", "With r²SCAN, VASP also relaxed the states that are stable or nearly so in a larger supercell, of 128 atoms whose images lie 15.2 Å apart, and corrected them likewise. That changed their energies by −0.14 eV at +1, −0.22 eV at 0 and +0.08 eV at −1. HSE06 wasn't run in that cell, and its energies at those charges are given the same changes. A still larger cell might move a level by up to as much again, either way. Any other charge takes the change of the nearest one that was repeated without a trapped carrier. Where its own electron is spread and not trapped, that state takes the change of the one without it.", "As the Fermi level rises through the gap, the defect's charge goes from +1 to 0, then −1. (+1/0) lies 3.18 eV above the valence-band top and 0.20 eV below the conduction-band bottom. (0/−1) lies 3.26 eV above the valence-band top and 0.12 eV below the conduction-band bottom.", "Counting from the valence-band top, the study from r²SCAN's energies, in the same gap, has (+1/0) at 3.08 eV; (0/−1) at 3.10 eV. That study's energy at a charge of 0 isn't plain r²SCAN's, whose self-interaction tends to spread a carrier. The trapped electron's energy is taken from its orbital, as calculated in the same structure without that carrier. Not all of that study's levels are settled.", "At a charge of +1, it has 4 S at 2.00 Å, where Zn had 4 S at 2.33 Å. At a charge of 0, with one unpaired electron and 44% of the atoms' spin on one B, it has 3 S at 1.90 Å, where Zn had 4 S at 2.33 Å (of which 1 S is now 3.07 Å away), and lies 0.7 Å off the site. At a charge of −1, it has 3 S at 1.90 to 2.06 Å and 1 Zn at 2.08 Å, where Zn had 4 S at 2.33 Å (of which 1 S is now 3.60 Å away), and lies 1.1 Å off the site, and one Zn atom has moved 0.9 Å towards the defect's site.", "The defect's own relaxation in HSE06 gained 0.01 eV at +1, 0.01 eV at 0, 0.01 eV at −1, 0.14 eV at −2 and 0.01 eV at −3.", "At a charge of 0 the defect can capture a hole from the valence-band top, which frees 3.18 eV. The atoms then move, by 4.2 amu^½ Å in mass-weighted distance, and give 1.05 eV to phonons, so the emission peaks at 2.13 eV. Of that relaxation, 0.12 eV is the correction for the cell's size, mostly for the ions' polarisation beyond it. The motion and its forces are only those within the cell. By the forces that set off that motion, the phonons' mean energy is 25 meV, and so the Huang–Rhys factor is 42. That makes the band 0.38 eV wide at half its height in the cold, and 0.57 eV at 300 K. The two states' parabolas cross 1.1 eV up, which is the classical barrier to capture without light. Any error in HSE06's gap passes into these energies. Stiff modes rule the phonons' mean energy, so the Huang–Rhys factor is a lower bound. This hybrid's light, as it's calculated here, wasn't checked against measurement.", "The charge 0 is stable by only 0.04 eV, which is within this method's error, so it may not be stable at all. HSE06 often makes so wide a gap too narrow, by a few tenths of an eV or, in the widest, by over 2 eV, so levels may lie further from one edge or both than is given, and one just inside the true gap may be missed."], "on DD-RSH-CAM": ["Our DFT code then relaxed the perfect cell and six of the defect's structures in DD-RSH-CAM, on the same lattice. The perfect cell's atoms hardly moved. The valence-band top is the perfect cell's highest level, moved by DD-RSH-CAM's step from its k-point to the true top, and the gap of 4.1 eV is DD-RSH-CAM's by our DFT code. DD-RSH-CAM's share of exact exchange falls from 100% at short range to 18% at long range, which is the inverse of the crystal's electronic permittivity, and is half way between at 0.4 Å.", "At each structure's end our DFT code searched for a lower electronic state, with the net spin free. The atoms were held in that search, so it can miss a state that is lower only once they have moved. For the states that count it found none more than 0.03 eV lower.", "With r²SCAN, VASP also relaxed the states that are stable or nearly so in a larger supercell, of 128 atoms whose images lie 15.2 Å apart, and corrected them likewise. That changed their energies by −0.14 eV at +1, −0.22 eV at 0 and +0.08 eV at −1. DD-RSH-CAM wasn't run in that cell, and its energies at those charges are given the same changes. A still larger cell might move a level by up to as much again, either way. Any other charge takes the change of the nearest one that was repeated without a trapped carrier. Where its own electron is spread and not trapped, that state takes the change of the one without it.", "As the Fermi level rises through the gap, the defect's charge goes from +1 to 0, then −1. (+1/0) lies 3.71 eV above the valence-band top and 0.39 eV below the conduction-band bottom. (0/−1) lies 3.79 eV above the valence-band top and 0.31 eV below the conduction-band bottom.", "Counting from the valence-band top, the study from r²SCAN's energies, in HSE06's gap of 3.4 eV, has (+1/0) at 3.08 eV; (0/−1) at 3.10 eV. That puts (+1/0) 0.29 eV and (0/−1) 0.28 eV below HSE06's conduction-band bottom. That study's energy at a charge of 0 isn't plain r²SCAN's, whose self-interaction tends to spread a carrier. The trapped electron's energy is taken from its orbital, as calculated in the same structure without that carrier. Not all of that study's levels are settled.", "At a charge of +1, it has 4 S at 1.99 Å, where Zn had 4 S at 2.33 Å. At a charge of 0, with one unpaired electron and 43% of the atoms' spin on one B, it has 3 S at 1.89 Å, where Zn had 4 S at 2.33 Å (of which 1 S is now 3.03 Å away), and lies 0.8 Å off the site. At a charge of −1, it has 3 S at 1.89 to 2.04 Å and 1 Zn at 2.11 Å, where Zn had 4 S at 2.33 Å (of which 1 S is now 3.61 Å away), and lies 1.1 Å off the site, and one S atom has moved 0.9 Å off its site.", "The defect's own relaxation in DD-RSH-CAM gained 0.02 eV at +1, 0.02 eV at 0, 0.05 eV at −1, 0.18 eV at −2 and 0.06 eV at −3.", "At a charge of 0 the defect can capture a hole from the valence-band top, which frees 3.71 eV. The atoms then move, by 4.1 amu^½ Å in mass-weighted distance, and give 1.16 eV to phonons, so the emission peaks at 2.55 eV. Of that relaxation, 0.13 eV is the correction for the cell's size, mostly for the ions' polarisation beyond it. The motion and its forces are only those within the cell. By the forces that set off that motion, the phonons' mean energy is 27 meV, and so the Huang–Rhys factor is 43. That makes the band 0.42 eV wide at half its height in the cold, and 0.60 eV at 300 K. The two states' parabolas cross 1.4 eV up, which is the classical barrier to capture without light. Any error in DD-RSH-CAM's gap passes into these energies. Stiff modes rule the phonons' mean energy, so the Huang–Rhys factor is a lower bound. This hybrid's light, as it's calculated here, wasn't checked against measurement.", "The charge 0 is stable by only 0.04 eV, which is within this method's error, so it may not be stable at all."]}, "run_times": ["HSE06 single point, with a search for lower states, in our DFT code, 2 runs (54 atoms): 44 to 136 s each on 8 vCPUs (Intel Xeon).", "HSE06 relaxation, with a search for lower states, in our DFT code, 7 runs (54 atoms): 51 to 456 s each on 8 vCPUs (AMD EPYC, Intel Xeon).", "HSE06 band edges of the host in our DFT code (2 atoms): 4 s on 16 vCPUs (AMD EPYC).", "DD-RSH-CAM single point, with a search for lower states, in our DFT code, 2 runs (54 atoms): 87 to 196 s each on 8 vCPUs (Intel Xeon).", "DD-RSH-CAM relaxation, with a search for lower states, in our DFT code, 7 runs (54 atoms): 153 to 558 s each on 8 vCPUs (AMD EPYC, Intel Xeon).", "DD-RSH-CAM band edges of the host in our DFT code (2 atoms): 7 s on 16 vCPUs (AMD EPYC).", "HSE06 single point of a reference in our DFT code, 2 runs (2 to 12 atoms): 15 to 18 s each on 8 vCPUs (AMD EPYC).", "r²SCAN single point, with a search for lower states, in our DFT code, 4 runs (54 atoms): 24 to 80 s each on 8 vCPUs (AMD EPYC, Intel Xeon).", "r²SCAN single point of a reference in our DFT code, 2 runs (2 to 12 atoms): 3 to 5 s each on 8 vCPUs (AMD EPYC)."]}